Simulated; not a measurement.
{"conductor": "ZrN (rock salt)", "space_group": "Fm-3m (225)", "shape": "a free-standing wire along [110]", "atoms_in_the_bare_cut's_repeat": "Zr7N7", "nominal_diameter_nm_at_r²SCAN's_lattice": 0.81, "series": ["The wires of ZrN (rock salt) along [110]", "Conductors' bare wires of about 0.8 nm in diameter"], "about": "The ballistic conductance counts the channels that are open along the current, with the atoms at rest. It's the most that this perfect periodic structure could pass, with ideal contacts, and isn't a resistivity: a real line conducts far less once it's longer than a mean free path, and roughness can scatter its surface's states most.", "method": "Plane-wave PAW DFT in VASP, in r²SCAN, PBEsol and RPBE, at 450 eV, with the datasets N and Zr_sv, about 11 Å of vacuum and no dipole correction. The structure is r²SCAN's, and in PBEsol and RPBE it's scaled evenly to that method's own bulk volume, without being relaxed again. The self-consistent run, which gives the work function, has a Gaussian smearing of 0.06 eV, and k-points that span 60 Å or more. In its fixed potential we took the bands and their slopes at 58 k-points in r²SCAN, on a mesh that is 3 times as fine near the Fermi level. Our own script then continued each level linearly across its cell of that mesh, found the chemical potential at 300 K, and averaged the number of open channels over the electrons' energies. The bulk's values are calculated likewise, along the same direction. The nominal diameter and cross-section are those of a cylinder that holds the conductor's atoms at the bulk's mean volume for an atom. The excess energy is at 0 K, over as much of the bulk crystal as its atoms make. 1 fΩ m² is 10⁻¹⁵ Ω m², and one quantum is 77.5 µS.", "structure_found_by": "Of the round cuts of about this diameter through the crystal, we took the one that breaks the fewest bonds for its girth and keeps near the formula, by a count of bonds and not by DFT. It keeps r²SCAN's bulk lattice along its axis, in the shortest repeat. PBEsol relaxed all its atoms, both as cut and from a shaken start with no symmetry. The shaken one ended no lower, to within 6 meV, so r²SCAN then relaxed the other. Longer repeats and other packings weren't searched, so it needn't be the lowest form, and a real wire might reconstruct or break up. r²SCAN's relaxation has 0.1 eV of smearing, and k-points that span 80 Å or more. With those it also tried a start with parallel moments and one with mixed signs. The cell is 0.265 eV lower with moments, so it was relaxed again with them, and the other methods start from those. Each method's final run also started from larger moments, whose state is taken, with no further relaxation, if it's over 3 meV lower. r²SCAN was also searched again with its final run's settings, from parallel and mixed moments, and the lowest settled state is taken if it's over 3 meV lower, in that method alone and with no further relaxation. Another magnetic order may be lower still.", "tests": "Our sums gave free electrons' exact conductance within 1% in one, two and three dimensions, but they can miscount at a node or a small gap, usually upwards, unless the mesh there is very fine. Several metals' bulk conductances are within about 1% of those that a second code, our DFT code, gave by another method, and CoSi's and CuAl2's within 3%. A finer mesh moved most tested bulks' by at most about 1%. In six wires, of Cu, Ru, Mo, NiAl, CoSi and NbAs, a cutoff of 600 eV, 5 Å more vacuum or denser k-points in the self-consistent run moved r²SCAN's conductance by at most 1.3%, its excess energy by 0.2% and its work function by 0.09 eV (2%). Two other settings matter more. ", "lab_check": "The conductance hasn't been checked against measurements. The work functions missed our check, on 24 clean faces of ten elements, in films of 1.5 nm or more, against Derry, Kern and Worth's recommended values (as arXiv:1902.07811 quotes them). On average r²SCAN's were 0.28 eV (5.9%) off, PBEsol's 0.20 eV (4.2%) and RPBE's 0.41 eV (8.7%), mostly too low, where our mark was 5%. Their changes between faces were 38 to 43% off, against a mark of 35%, though about 89% had the right sign.", "doubts": ["Some of these results are doubtful; see the notes after them."], "results": {"r²SCAN": {"ballistic_conductance_along": {"[110]": {"in_quanta_of_2e2_over_h": 1.92, "per_area_of_the_cross_section_per_fOhm_m2": 0.287, "the_bulk's_per_fOhm_m2": 1.13, "over_the_bulk's": 0.254, "quanta_with_the_chemical_potential_shifted_by_eV": {"-0.2": 1.71, "-0.1": 1.65, "+0.1": 1.5, "+0.2": 1.77}, "percent_in_the_up_spin": 49, "conductivity_over_the_bulk's_if_all_states_had_one_lifetime": 0.103}}, "density_of_states_at_the_chemical_potential_per_eV_and_atom_of_the_conductor": 0.206, "the_bulk's_density_of_states": 0.323, "work_function_eV": 3.52, "excess_energy_eV_per_atom": 0.913, "excess_energy_per_nominal_surface_J_m2": 2.47, "moments_in_the_atoms'_spheres_muB": {"least": 0.0, "most": 0.43, "sum": 1.15}}, "PBEsol": {"lengths_scaled_by": 0.9931, "ballistic_conductance_along": {"[110]": {"in_quanta_of_2e2_over_h": 3.35, "per_area_of_the_cross_section_per_fOhm_m2": 0.507, "the_bulk's_per_fOhm_m2": 1.14, "over_the_bulk's": 0.442, "quanta_with_the_chemical_potential_shifted_by_eV": {"-0.2": 3.25, "-0.1": 3.14, "+0.1": 2.7, "+0.2": 3.06}, "percent_in_the_up_spin": 63, "conductivity_over_the_bulk's_if_all_states_had_one_lifetime": 0.135}}, "density_of_states_at_the_chemical_potential_per_eV_and_atom_of_the_conductor": 0.56, "the_bulk's_density_of_states": 0.324, "work_function_eV": 3.49, "excess_energy_eV_per_atom": 0.978, "excess_energy_per_nominal_surface_J_m2": 2.69, "moments_in_the_atoms'_spheres_muB": {"least": -0.05, "most": 0.37, "sum": 0.59}, "another_state_of_the_spins": {"from": "larger starting moments", "the_cell's_energy_over_the_state_above_eV": 0.001, "moments_muB": {"least": -0.04, "most": 0.38, "sum": 0.77}}}, "RPBE": {"lengths_scaled_by": 1.0071, "ballistic_conductance_along": {"[110]": {"in_quanta_of_2e2_over_h": 2.69, "per_area_of_the_cross_section_per_fOhm_m2": 0.396, "the_bulk's_per_fOhm_m2": 1.11, "over_the_bulk's": 0.355, "quanta_with_the_chemical_potential_shifted_by_eV": {"-0.2": 2.91, "-0.1": 2.89, "+0.1": 1.62, "+0.2": 2.39}, "percent_in_the_up_spin": 63, "conductivity_over_the_bulk's_if_all_states_had_one_lifetime": 0.141}}, "density_of_states_at_the_chemical_potential_per_eV_and_atom_of_the_conductor": 0.36, "the_bulk's_density_of_states": 0.344, "work_function_eV": 3.34, "excess_energy_eV_per_atom": 0.776, "excess_energy_per_nominal_surface_J_m2": 2.07, "moments_in_the_atoms'_spheres_muB": {"least": 0.0, "most": 0.45, "sum": 1.08}}, "PBEsol+SOC": {"no_result": "It's magnetic in PBEsol, and we added spin–orbit coupling only where there are no moments."}}, "agreement_on_the_conductance_per_area": {"[110]": {"range_across_methods_as_percent_of_their_mean": 55, "it_is": "below the bulk's in every method"}}, "inside_the_wire": {"about": "In r²SCAN. The shares of the conductance along [110] weigh each state by its projections on the atoms' spheres, which favour d orbitals.", "a_bond_joins_atoms_of_the_ideal_cut_within_A": 2.75, "percent_of_the_bulk's_bonds_lost": 26, "mean_change_in_a_bond's_length_percent": -2.9, "widest_distance_across_between_nuclei_A": 7.3, "percent_of_atoms_that_lost_a_bond": 79, "percent_of_the_conductance_on_those": 75}, "structure_in_r²SCAN": {"repeat_A": [[3.2402, 0.0, 0.0]], "currents'_directions": {"[110]": [1.0, 0.0, 0.0]}, "atoms_A": [["Zr", 0.0, 4.444, 8.406], ["N", 1.62, 5.474, 7.024], ["N", 1.62, 3.592, 9.772], ["N", 0.0, 6.414, 9.688], ["N", 0.0, 2.569, 7.035], ["Zr", 1.62, 7.254, 8.255], ["Zr", 1.62, 5.371, 10.976], ["Zr", 1.62, 3.733, 5.715], ["Zr", 1.62, 1.835, 8.301], ["Zr", 0.0, 6.461, 5.656], ["Zr", 0.0, 2.76, 11.043], ["N", 0.0, 7.909, 7.14], ["N", 0.0, 4.527, 4.755], ["N", 0.0, 4.508, 12.021]], "their_moments_muB": [0.01, 0.02, 0.01, 0.0, 0.0, 0.01, 0.01, 0.03, 0.37, 0.43, 0.26, 0.0, 0.01, 0.0]}, "notes_on_the_results": {"doubts": ["It has moments in r²SCAN, unlike the bulk in these runs. r²SCAN tends to overestimate a metal's moments, so they may be too large or spurious.", "In r²SCAN a start from larger moments didn't settle or gave no result.", "In PBEsol two starts ended in different states of the spins. "]}, "run_times": ["r²SCAN relaxation of a bulk crystal, in VASP, 2 runs (2 atoms): 19 to 39 s each on 16 vCPUs (AMD EPYC, Intel Xeon).", "r²SCAN bands of a bulk crystal, in VASP (2 atoms): 324 s on 16 vCPUs (Intel Xeon).", "PBEsol relaxation of a bulk crystal, in VASP, 2 runs (2 atoms): 15 to 22 s each on 16 vCPUs (AMD EPYC).", "PBEsol bands of a bulk crystal, in VASP (2 atoms): 155 s on 16 vCPUs (AMD EPYC).", "RPBE relaxation of a bulk crystal, in VASP, 2 runs (2 atoms): 8 to 14 s each on 16 vCPUs (AMD EPYC, Intel Xeon).", "RPBE bands of a bulk crystal, in VASP (2 atoms): 183 s on 16 vCPUs (Intel Xeon).", "PBEsol bands with spin–orbit coupling of a bulk crystal, in VASP (2 atoms): 1,030 s on 16 vCPUs (AMD EPYC).", "PBEsol relaxation of a wire, in VASP, 2 runs (14 atoms): 188 to 435 s each on 32 vCPUs (AMD EPYC).", "r²SCAN relaxation of a wire, in VASP, 2 runs (14 atoms): 347 to 1,405 s each on 32 vCPUs (AMD EPYC).", "r²SCAN single point of a wire, in VASP, 5 runs (14 atoms): 299 to 1,555 s each on 32 vCPUs (AMD EPYC, Intel Xeon).", "r²SCAN bands of a wire, in VASP (14 atoms): 2,761 s on 32 vCPUs (AMD EPYC).", "r²SCAN single point of a bulk crystal, in VASP (2 atoms): 168 s on 16 vCPUs (AMD EPYC).", "PBEsol bands of a wire, in VASP (14 atoms): 692 s on 32 vCPUs (AMD EPYC).", "PBEsol single point of a wire, in VASP (14 atoms): 286 s on 32 vCPUs (Intel Xeon).", "PBEsol single point of a bulk crystal, in VASP (2 atoms): 66 s on 16 vCPUs (AMD EPYC).", "RPBE bands of a wire, in VASP (14 atoms): 869 s on 32 vCPUs (AMD EPYC).", "RPBE single point of a wire, in VASP (14 atoms): 196 s on 32 vCPUs (Intel Xeon).", "RPBE single point of a bulk crystal, in VASP (2 atoms): 112 s on 16 vCPUs (AMD EPYC)."]}